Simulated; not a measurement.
{"material": "amorphous C₅₁H₄₉ at 2.213 g/cm³", "family": "covalent amorphous films", "design": {"base": "C", "second": "H", "second_percent": 49, "third": null, "third_percent": 0, "fourth": null, "fourth_percent": 0, "packing": 98}, "nominal_atomic_percent": {"C": 51.0, "H": 49.0}, "method": "One cell of this glass, which learned potentials quenched from the melt and DFT then relaxed. One cell's values scatter about the glass's. Springs hindered gas molecules from forming while it was hot, and where there is Si they also hinder any O from bonding to C or H. The density is an input. So fast a quench leaves far more dangling bonds than a real film has, and the composition may really crystallise or unmix. VASP then calculated the cells in r²SCAN+rVV10 at one k-point, without spin. A cell counts as relaxed if no force is over 0.15 eV/Å. A learned potential proposes how the ions follow a strain or a field, and directions in which it slides are pinned. That can leave one cell's modulus a fifth too high. The moduli are Voigt's averages, an upper bound. Neighbours are counted within 0.4 Å of the sum of their covalent radii but not across four-membered rings, and their means are over the atoms other than hydrogen. The mean bond length averages each kind of bond's median, and leaves out bonds to hydrogen. The formation energy is from the elements' crystals and molecules, whose runs had their own cutoff and k-meshes, with no correction. The electrons' responses are plain r²SCAN's. The spectrum is of independent electrons on a finer mesh, with the empty bands raised by HSE06's shift. The index is at 633 nm, from ε∞ in a finite field, with that spectrum's dispersion. A defect's absorption can pull a cell's index below √ε∞.", "check_against_measurements": {"summary": "Against measurements on deposited films, at their measured densities, this method's mean error, and its root-mean-square error in a change, were: Young's modulus 15% high and 31% (9 cases, and 4 with no value); index 31% high and 76% (10 cases, and 7 with no value); dielectric constant κ 4% low and 23% (13 cases, and 1 with no value). Over amorphous materials of all sorts, they were 1% high and 2% for 50 bond lengths, and 1% high and 13% for 53 coordination numbers. The index did no better than predicting no change. No formation energy or thermal conductivity was compared.", "properties": {"Young's modulus": {"bar": "missed, with an error in a change of 31%, against a bar of 22% and 143% for predicting no change", "least_change_taken_as_resolved": "37%"}, "dielectric constant κ": {"bar": "missed, with an error in a change of 23%, against a bar of 15% and 40% for predicting no change", "least_change_taken_as_resolved": "27%"}, "mean bond length": {"bar": "missed, with an error in a change of 2.7% among films, against a bar of 2% and 22% for predicting no change", "least_change_taken_as_resolved": "4%"}, "mean coordination number": {"bar": "missed, with an error in a change of 13% (15% among films), against a bar of 10% and 69% for predicting no change", "least_change_taken_as_resolved": "17%"}}, "failed": {"refractive index": "an error in a change of 76%, against a bar of 3.5% and 18% for predicting no change"}}, "atoms_in_the_cell": {"C": 77, "H": 74}, "density_g_per_cm3": 2.213, "youngs_modulus_gpa": 238.565, "mean_coordination": 3.714, "mean_bond_length_angstrom": 1.488, "formation_energy_ev_per_atom": 0.21, "pressure_gpa": 30.053, "bulk_modulus_gpa": 207.043, "shear_modulus_gpa": 91.197, "hse06_gap_between_levels_at_gamma_ev": 0.515, "failures": ["It gave no response to a field. Its gap in r²SCAN is under 0.25 eV, which is too narrow for a finite field."], "structure_from_the_learned_potential": {"cubic_cell_side_angstrom": 9.085, "positions_angstrom": {"C": [[7.529, 4.89, 8.172], [8.164, 0.929, 7.708], [7.648, 4.199, 4.069], [4.661, 4.57, 5.094], [2.283, 6.973, 8.215], [4.042, 1.819, 7.887], [1.735, 8.432, 4.992], [7.314, 1.322, 8.866], [7.955, 1.21, 1.131], [7.253, 6.66, 1.383], [5.923, 4.798, 2.506], [0.904, 6.004, 4.013], [7.939, 7.076, 0.081], [5.145, 0.571, 1.763], [1.909, 8.787, 3.701], [5.455, 2.028, 1.814], [4.416, 8.202, 7.634], [4.028, 0.552, 4.306], [6.727, 4.561, 0.142], [2.878, 7.905, 5.755], [2.332, 3.465, 0.295], [3.201, 2.802, 7.158], [8.187, 6.088, 8.145], [3.314, 2.572, 0.814], [3.669, 4.936, 3.043], [8.825, 0.624, 5.038], [1.01, 2.789, 0.244], [0.534, 5.361, 1.729], [4.25, 2.892, 1.868], [6.556, 2.381, 2.759], [1.404, 6.014, 7.512], [1.49, 4.704, 4.099], [6.388, 3.693, 3.458], [3.866, 8.913, 2.072], [5.74, 5.936, 3.449], [8.875, 8.737, 7.825], [4.549, 4.387, 2.042], [4.157, 0.271, 0.705], [4.437, 5.65, 4.073], [3.407, 1.342, 0.08], [1.614, 4.705, 7.479], [7.604, 3.948, 7.051], [0.053, 6.482, 7.079], [8.632, 3.181, 4.336], [0.876, 3.676, 4.876], [5.532, 4.92, 6.239], [0.828, 0.174, 2.919], [4.104, 8.412, 5.072], [3.272, 6.144, 9.028], [7.846, 2.363, 2.052], [0.298, 8.377, 5.396], [2.035, 2.111, 6.489], [8.986, 5.959, 2.91], [3.878, 4.975, 8.255], [8.869, 2.298, 3.147], [6.901, 5.179, 1.422], [5.491, 8.078, 6.834], [2.988, 8.057, 7.275], [9.079, 0.929, 3.632], [5.312, 3.366, 4.5], [4.714, 5.619, 7.234], [3.091, 0.417, 3.168], [4.697, 8.21, 9.026], [3.934, 7.436, 2.051], [5.349, 8.051, 5.454], [7.875, 6.93, 2.731], [1.876, 2.57, 5.078], [5.923, 2.594, 5.643], [0.009, 8.061, 0.046], [6.197, 3.638, 6.687], [6.529, 7.999, 4.605], [1.462, 7.709, 0.212], [0.037, 7.938, 6.78], [6.681, 6.849, 3.684], [2.781, 4.005, 7.973], [4.296, 6.953, 0.669], [2.492, 4.34, 3.259]], "H": [[8.854, 1.722, 7.475], [4.093, 6.274, 6.659], [7.827, 4.716, 1.724], [2.707, 1.386, 2.861], [7.764, 0.664, 5.235], [5.012, 0.851, 3.994], [3.002, 7.02, 2.413], [1.019, 1.913, 8.706], [7.484, 0.884, 6.868], [2.451, 8.96, 7.537], [4.579, 4.429, 8.859], [1.655, 6.733, 3.726], [6.637, 8.897, 3.988], [7.476, 4.92, 4.843], [1.096, 0.469, 1.922], [2.415, 0.986, 8.9], [8.171, 3.072, 7.308], [3.659, 4.373, 5.455], [2.343, 3.389, 2.765], [5.716, 3.352, 7.6], [5.171, 6.328, 0.694], [8.236, 2.599, 5.15], [3.936, 6.5, 4.481], [2.815, 6.812, 5.613], [4.381, 4.858, 1.107], [1.574, 7.209, 1.158], [3.667, 1.295, 5.013], [6.39, 0.763, 8.8], [6.349, 7.237, 1.408], [7.968, 3.253, 1.459], [7.053, 2.35, 8.683], [0.652, 4.135, 5.817], [8.842, 5.938, 6.19], [5.395, 6.215, 7.816], [8.229, 4.959, 3.301], [4.699, 7.163, 2.737], [2.17, 1.039, 6.501], [7.158, 7.721, 8.737], [0.481, 6.284, 4.95], [0.836, 2.448, 1.239], [7.354, 7.983, 5.297], [0.189, 3.432, 9.034], [1.124, 2.306, 7.026], [6.293, 5.64, 5.924], [6.015, 9.023, 1.756], [5.852, 2.23, 0.833], [5.776, 8.293, 0.018], [5.025, 2.171, 8.142], [1.656, 1.744, 4.43], [0.751, 2.595, 2.747], [8.996, 1.086, 0.944], [8.918, 8.682, 0.881], [7.624, 0.324, 1.66], [4.228, 0.973, 7.223], [8.111, 4.414, 6.237], [3.772, 2.616, 2.808], [0.173, 5.597, 0.741], [4.582, 2.74, 4.025], [8.899, 7.705, 4.703], [6.487, 8.033, 7.247], [2.244, 4.318, 0.925], [3.829, 3.154, 6.366], [6.613, 1.598, 3.519], [6.139, 3.673, 0.119], [6.804, 2.06, 5.337], [1.581, 5.613, 1.796], [1.954, 8.655, 0.383], [2.838, 2.933, 4.753], [8.28, 7.939, 2.792], [5.263, 1.822, 6.011], [0.531, 4.283, 1.822], [0.183, 1.358, 5.682], [0.757, 4.099, 7.289], [2.662, 5.732, 0.722]]}}, "structure_relaxed_by_dft": {"cubic_cell_side_angstrom": 9.085, "positions_angstrom": {"C": [[7.574, 4.856, 8.2], [8.157, 0.912, 7.7], [7.609, 4.184, 4.091], [4.645, 4.569, 5.116], [2.298, 6.963, 8.218], [4.042, 1.767, 7.837], [1.73, 8.481, 5.015], [7.295, 1.288, 8.862], [7.939, 1.2, 1.134], [7.29, 6.644, 1.422], [5.909, 4.775, 2.524], [1.157, 6.155, 3.995], [7.95, 7.062, 0.092], [5.133, 0.555, 1.749], [1.901, 8.836, 3.727], [5.436, 2.009, 1.814], [4.453, 8.158, 7.654], [4.014, 0.586, 4.286], [6.792, 4.531, 0.188], [2.88, 7.955, 5.784], [2.321, 3.433, 0.271], [3.211, 2.781, 7.132], [8.206, 6.071, 8.134], [3.284, 2.535, 0.819], [3.643, 4.882, 3.061], [8.821, 0.627, 5.025], [0.98, 2.794, 0.203], [0.584, 5.409, 1.697], [4.236, 2.868, 1.87], [6.526, 2.361, 2.774], [1.416, 6.006, 7.498], [1.425, 4.756, 4.012], [6.344, 3.666, 3.485], [3.847, 8.912, 2.064], [5.724, 5.917, 3.462], [8.879, 8.72, 7.809], [4.543, 4.345, 2.055], [4.158, 0.247, 0.688], [4.408, 5.637, 4.087], [3.417, 1.322, 0.037], [1.654, 4.695, 7.451], [7.613, 3.917, 7.074], [0.063, 6.469, 7.045], [8.6, 3.162, 4.356], [0.818, 3.746, 4.842], [5.543, 4.914, 6.25], [0.821, 0.178, 2.92], [4.103, 8.446, 5.061], [3.279, 6.125, 9.038], [7.813, 2.358, 2.06], [0.275, 8.376, 5.377], [2.023, 2.138, 6.457], [0.144, 6.176, 2.888], [3.896, 4.951, 8.268], [8.842, 2.302, 3.144], [6.932, 5.165, 1.475], [5.507, 8.042, 6.835], [3.005, 8.071, 7.297], [9.046, 0.927, 3.613], [5.272, 3.344, 4.519], [4.735, 5.607, 7.256], [3.075, 0.451, 3.152], [4.73, 8.166, 9.047], [3.896, 7.432, 2.074], [5.346, 8.102, 5.451], [7.912, 6.924, 2.782], [1.858, 2.659, 5.06], [5.903, 2.572, 5.657], [0.012, 8.051, 0.04], [6.202, 3.622, 6.7], [6.527, 8.013, 4.593], [1.469, 7.7, 0.216], [0.026, 7.929, 6.76], [6.68, 6.813, 3.714], [2.806, 3.988, 7.953], [4.298, 6.928, 0.701], [2.438, 4.336, 3.165]], "H": [[8.843, 1.715, 7.492], [4.111, 6.268, 6.687], [7.843, 4.752, 1.865], [2.683, 1.41, 2.816], [7.762, 0.682, 5.222], [4.997, 0.894, 3.977], [2.939, 7.041, 2.399], [0.993, 1.874, 8.728], [7.474, 0.874, 6.861], [2.518, 8.982, 7.619], [4.601, 4.406, 8.879], [2.045, 6.725, 3.801], [6.648, 8.877, 3.927], [7.403, 4.813, 4.934], [1.107, 0.467, 1.922], [2.413, 0.975, 8.876], [8.174, 3.032, 7.324], [3.642, 4.4, 5.498], [2.227, 3.451, 2.578], [5.703, 3.34, 7.608], [5.168, 6.295, 0.77], [8.252, 2.578, 5.185], [3.898, 6.475, 4.51], [2.808, 6.863, 5.622], [4.322, 4.839, 1.144], [1.568, 7.221, 1.176], [3.645, 1.323, 4.998], [6.379, 0.714, 8.801], [6.391, 7.24, 1.46], [7.928, 3.239, 1.451], [7.023, 2.314, 8.663], [0.583, 4.248, 5.757], [8.861, 5.944, 6.135], [5.42, 6.179, 7.859], [8.095, 4.872, 3.409], [4.634, 7.159, 2.794], [2.136, 1.06, 6.42], [7.152, 7.679, 8.748], [0.76, 6.429, 4.942], [0.759, 2.537, 1.215], [7.356, 8.009, 5.281], [0.188, 3.443, 8.93], [1.119, 2.312, 7.019], [6.3, 5.636, 5.924], [6.009, 9.013, 1.764], [5.838, 2.215, 0.835], [5.805, 8.231, 0.058], [5.039, 2.1, 8.083], [1.661, 1.842, 4.391], [0.719, 2.617, 2.748], [8.982, 1.106, 0.951], [8.931, 8.678, 0.875], [7.638, 0.307, 1.671], [4.18, 0.938, 7.157], [8.122, 4.381, 6.26], [3.734, 2.603, 2.796], [0.26, 5.743, 0.731], [4.52, 2.74, 4.049], [8.895, 7.702, 4.675], [6.51, 7.941, 7.227], [2.23, 4.286, 0.897], [3.84, 3.125, 6.341], [6.599, 1.569, 3.526], [6.173, 3.66, 0.152], [6.77, 2.029, 5.326], [1.65, 5.486, 1.719], [1.954, 8.654, 0.381], [2.815, 3.037, 4.736], [8.168, 7.985, 2.842], [5.251, 1.801, 6.043], [0.369, 4.345, 1.72], [0.197, 1.357, 5.662], [0.817, 4.077, 7.215], [2.656, 5.709, 0.715]]}}, "run_times": ["melt and quenches on learned NEPs in LAMMPS, and an anneal on PET-MAD-S 1.6, 6 runs (151 atoms): 6,453 to 6,881 s each on 4 vCPUs (Intel Xeon).", "r²SCAN+rVV10 relaxation in VASP, 6 runs (151 atoms): 277 to 3,397 s each on 16 vCPUs (AMD EPYC, Intel Xeon).", "r²SCAN response to a field in VASP, 2 runs (151 atoms): 369 to 1,120 s each on 16 vCPUs (Intel Xeon).", "r²SCAN+rVV10 force constants in VASP, 2 runs (151 atoms): 609 to 807 s each on 16 vCPUs (AMD EPYC).", "r²SCAN+rVV10 elastic constants in VASP, 6 runs (151 atoms): 631 to 2,157 s each on 16 vCPUs (AMD EPYC, Intel Xeon).", "HSE06 levels in VASP, 4 runs (151 atoms): 57 to 772 s each on 16 vCPUs (AMD EPYC, Intel Xeon).", "r²SCAN optical spectrum in VASP, 4 runs (151 atoms): 418 to 931 s each on 16 vCPUs (AMD EPYC, Intel Xeon).", "r²SCAN response to a field in VASP, with no result, 2 runs: 83 to 3,307 s each on 16 vCPUs (AMD EPYC)."]}